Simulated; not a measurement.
{"formula": "SrCuScSe2S", "space_group": "Cmcm", "property": "point defect", "of": {"defect": "La on Sr's site"}, "method": {"name": "r²SCAN supercell at one k-point, searched from several starting structures in PBEsol, corrected for its size, and set against HSE06's band edges", "program": "VASP 6.6.1, with our DFT code for the band edges and the permittivity, and pydefect 0.10.1 for the correction"}, "notes": ["Charges from +1 to −1 were calculated, in a supercell of 60 atoms whose images lie 9.9 Å apart. There, at one mean-value k-point, away from Γ, VASP relaxed ten defect structures with PBEsol, and then, with r²SCAN, the best at each charge that the defect held. A relaxation stops, often at its first step in the second functional, once it is predicted to gain under 4 meV more in the first or 8 meV in the second, and that gain is counted. One that runs out of steps may have up to 50 meV left. The size correction (after Kumagai and Oba) uses a static permittivity of 14 to 21 by axis.", "Only the nearest neighbours are listed, so longer bonds may be left out.", "The remaining notes are on the crystal's structure and ground state.", "r²SCAN puts Cu's and Ag's filled d levels too high, so such a compound's gap is typically 0.6 to 1.1 eV too narrow, and can close."], "caution": "Some of these results are doubtful; see the notes after them.", "structure": {"cell": {"a": 3.935, "b": 13.292, "c": 9.914}, "sites": [["Sr", "4c", 0, 0.2606, 0.25], ["Cu", "4c", 0, 0.5253, 0.25], ["Sc", "4a", 0, 0, 0], ["Se", "8f", 0, 0.3635, 0.5564], ["S", "4c", 0, 0.9319, 0.25]], "relaxed_in": "r²SCAN", "starting_structure": "a calculated one from the Open Quantum Materials Database"}, "values": {"host_band_gap_eV": 1.62, "stable_charges": [1, 0], "further_charges_may_be_stable": true, "transition_levels": [{"charges": "+1/0", "above_valence_band_eV": 1.59, "below_conduction_band_eV": 0.03, "kind": "shallow donor"}], "formation_energy_with_fermi_level_at_valence_band_top_eV": {"+1": -0.72, "0": 0.87}, "formation_energy_with_fermi_level_in_mid_gap_eV": 0.09, "growth_for_these_energies": {"favours_the_defect": "most", "chemical_potentials_from_elements_at_0_K_eV": {"La": -4.57, "Sr": -3.88}, "in_equilibrium_with": ["elemental Cu", "solid LaScS₃ from the Materials Project", "solid LaScSe₃ from our own calculations"]}}, "ground_state": {"method": "r²SCAN", "program": "our DFT code", "energy_above_hull_meV_per_atom": 0, "magnetic_order": "none"}, "notes_on_the_results": {"notes": ["Aligned by the mean electrostatic potential, HSE06's valence-band top lies 0.49 eV below r²SCAN's, and its conduction-band bottom 0.15 eV above r²SCAN's, whose gap is 0.98 eV with the supercell's settings. Unless it is said below, a deep level stays put while those edges move, so its depth changes by that edge's shift.", "The level (+1/0) is shallow: no deeper state of its electron was found by a search that began in PBEsol, and a hydrogen-like model with a calculated band mass of 0.64 free-electron masses binds it by roughly 0.028 eV.", "At a charge of +1, it has 2 S at 2.96 Å, 6 Se at 3.16 to 3.32 Å and 1 Cu at 3.46 Å, where Sr had 2 S at 3.01 Å, 6 Se at 3.21 to 3.33 Å and 1 Cu at 3.52 Å.", "Where La has a partly filled d or f shell, its levels are less sure, since r²SCAN misplaces such a shell. At a charge of −1 the extra electrons spread widely from each of the search's usual starting structures that settled in PBEsol, whose conduction band lies too low. So four distorted starting structures were relaxed again at a k-point where that band lies 0.35 eV higher. None gave a settled structure with those electrons localised in the gap. A DX centre isn't ruled out.", "With the Fermi level less than 0.72 eV above the valence-band top its energy is below zero, so it would form until it had pushed the Fermi level back."], "on_the_method": {"known_error": "Twenty donors' levels were 0.15 eV from measured ones on average, but the seven deeper than 0.1 eV were 0.4 off and the worst 1.4; formation energies were 0.5 eV off for Schottky and Frenkel pairs, nearly all in halides, and a like calculation of neutral oxygen vacancies was 0.8 eV off."}}, "run_times": {"this_property": ["Our DFT code, r²SCAN single point (12 atoms, 48 k-points): 14 s on 4 vCPUs (Intel Xeon).", "Our DFT code, HSE06 single point with band energies (12 atoms, 81 k-points, bands at 1 k-point): 94 s on 16 vCPUs (AMD EPYC).", "Our DFT code, r²SCAN single point with band energies (12 atoms, 96 k-points, bands at 4 k-points): 33 s on 4 vCPUs (Intel Xeon).", "Our DFT code, r²SCAN DFPT Γ-point phonons, permittivity and Born charges with their ground state (12 atoms, 96 k-points, further k-points of its own for the field's response): 53 s on 16 vCPUs (AMD EPYC).", "pydefect, finite-size charge corrections, 9 runs: 2 to 3 s each on 4 vCPUs (AMD EPYC), summing to 20 s.", "Its runs, timed or not, include those on the perfect crystal, and any on an element, but not those behind its hull of competing phases."]}}